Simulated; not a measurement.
{"formula": "GaAsO4", "space_group": "P3_121", "property": "relaxed structure and ground state", "method": {"name": "LDA", "program": "dft", "in_general": "The crystal is relaxed with density functional theory in a plane-wave PAW code, using LDA, the local density approximation, with spin. DFT starts from a learned potential's guess (PET-MAD or PET-OMat) where that lies near the starting structure, and from the starting structure too where the guess goes far. A few collinear magnetic orders are tried wherever a moment survives, and the relaxation keeps the starting symmetry unless such an order lowers it. All this is at 0 K, for perfectly ordered crystals, without zero-point energy, spin–orbit coupling, a Hubbard U or long-range dispersion forces.", "caveats": ["Its PAW files were made for PBE, and in tests two programs' LDA formation energies typically differed by 0.01 eV per atom, and by 0.02 in oxides."]}, "structure": {"cell": {"a": 4.896, "c": 11.299}, "sites": [["Ga", "3a", 0.4462, 0, "1/3"], ["As", "3b", 0.4434, 0, "5/6"], ["O", "6c", 0.0688, 0.6747, 0.2863], ["O", "6c", 0.0872, 0.6962, 0.7971]], "relaxed_in": "LDA", "starting_structure": "a measured one from the Crystallography Open Database", "before_relaxation": {"space_group": "P3_121", "cell": {"a": 4.993, "c": 11.366}, "sites": [["Ga", "3a", 0.4504, 0, "1/3"], ["As", "3b", 0.4499, 0, "5/6"], ["O", "6c", 0.091, 0.6915, 0.2859], ["O", "6c", 0.0955, 0.6965, 0.7912]]}}, "values": {"volume_Å3_per_atom": 13.03, "density_g_per_cm3": 4.43, "formation_energy_eV_per_atom": -1.744, "band_gap_eV": 3.42, "least_direct_gap_eV": 3.49, "magnetic_order": "none"}, "measured": ["Measured at 293 K: a = 4.993 Å and c = 11.366 Å (Revue de Chimie Minerale 20, 338, 1983; COD 1518033). The relaxed volume is 4.4% smaller. In the measured cell, the relaxed fractional coordinates put every atom within 0.10 Å of its measured place."], "notes_on_the_results": {"notes": ["Relaxed GaAsO₄: space group P3_121, 18 atoms in the primitive cell, 13.03 Å³ per atom, 4.43 g/cm³", "Neighbours: Ga has 4 O (2 at 1.81 and 2 at 1.83 Å) [GaO₄ tetrahedron, angles 104 to 114°]. As has 4 O (2 at 1.68 and 2 at 1.69 Å) [AsO₄ tetrahedron, angles 106 to 114°]. O1 has 1 As at 1.69 Å and 1 Ga at 1.81 Å (As–O–Ga 127°). O2 has 1 As at 1.68 Å and 1 Ga at 1.83 Å (As–O–Ga 126°).", "Formation energy: −1.744 eV per atom, from α-Ga (space group Cmce), grey As (space group R-3m) and O₂ molecules.", "Magnetism: no moments survive from a start with parallel spins.", "Band gap (LDA): 3.42 eV, indirect, from M to Γ. The least direct gap is 3.49 eV, at Γ."]}, "run_times": {"this_calculation": ["LDA single point, 2 runs (18 atoms): 9 s (50 k-points, spin-polarised) and 13 s (243 k-points) on 4 vCPUs (AMD EPYC).", "LDA relaxation (18 atoms, 50 k-points, 7 steps): 12 s on 4 vCPUs (AMD EPYC).", "LDA single point with band energies, 2 runs (18 atoms, 50 k-points): 14 s (bands at 23 k-points) and 16 s (bands at 52 k-points) on 4 vCPUs (AMD EPYC).", "Together these used 4.3 vCPU-minutes."]}}